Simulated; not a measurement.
{"formula": "Bi2S6O21", "space_group": "P-1", "property": "effective masses", "method": {"name": "r²SCAN+rVV10 without spin–orbit coupling or phonons, as the bare bands' conductivity masses, averaged over each edge's carriers at 300 K", "program": "The DFT code and BoltzTraP2 26.3.1"}, "notes": ["A carrier's mass is the harmonic mean over directions.", "The distance to the next band is the least at one k-point, among the states within 0.1 eV of the edge.", "A density-of-states mass gives the effective density of states at 300 K, and can lie under the conductivity mass where a band isn't parabolic.", "Spin–orbit coupling on its heavy atoms can change the masses markedly.", "Values are capped at 50 mₑ. A heavier mass is only rough, and the interpolation's noise can make it far too light.", "Coordinates of k are in the reciprocal axes of the conventional cell.", "The remaining notes are on the crystal's structure and ground state.", "A crystal with this formula and space group has been made, but this one began from another, predicted structure, and needn't have the same arrangement of atoms.", "Without spin–orbit coupling, a wide gap in r²SCAN+rVV10 of an oxide of Bi is typically within about 10% of the measured edge of absorption.", "With spin–orbit coupling a gap in r²SCAN+rVV10 is usually too narrow, so it needn't be nearer the real one than the gap without."], "caution": "Some of these results are doubtful; see the notes after them.", "values": {"electron_mass_mₑ": 2.4, "electron_masses_by_direction_mₑ": {"at 23° from the normal to the ac plane": 1.2, "at 19° from [011]": 4.1, "at 8° from the normal to the bc plane": 6.6}, "electron_density_of_states_mass_mₑ": 3.3, "effective_density_of_conduction_states_at_300_K_per_cm3": 1.5e+20, "conduction_bottom_at": "Γ", "distance_to_the_next_conduction_band_eV": 0.0, "hole_mass_mₑ": 31, "hole_masses_by_direction_mₑ": {"at 2° from [10−1]": 15, "normal to the ac plane": 43, "at 29° from [101]": "over 50"}, "hole_density_of_states_mass_mₑ": 15, "effective_density_of_valence_states_at_300_K_per_cm3": 1.4e+21, "valence_top_at": "zone-boundary point k = (0.5, 0, −0.5)", "distance_to_the_next_valence_band_eV": 0.0}, "structure": {"cell": {"a": 6.54, "b": 10.185, "c": 11.474, "alpha": 91.13, "beta": 97.35, "gamma": 94.39}, "sites": [["Bi", "2i", 0.0906, 0.0944, 0.2668], ["Bi", "2i", 0.3416, 0.4136, 0.7239], ["S", "2i", 0.0838, 0.8098, 0.4493], ["S", "2i", 0.1296, 0.446, 0.2349], ["S", "2i", 0.1658, 0.1698, 0.9296], ["S", "2i", 0.2218, 0.6736, 0.9089], ["S", "2i", 0.4247, 0.0672, 0.7746], ["S", "2i", 0.4673, 0.702, 0.5419], ["O", "2i", 0.0169, 0.5118, 0.6894], ["O", "2i", -0.0118, 0.0975, 0.8615], ["O", "2i", 0.0052, 0.4216, 0.1068], ["O", "2i", 0.029, 0.7978, 0.5672], ["O", "2i", 0.0706, 0.2474, 0.6423], ["O", "2i", 0.166, 0.9414, 0.4234], ["O", "2i", 0.1878, 0.7776, 0.8245], ["O", "2i", 0.1698, 0.165, 0.0545], ["O", "2i", 0.2127, 0.3225, 0.2698], ["O", "2i", 0.2107, 0.302, 0.8885], ["O", "2i", 0.2477, 0.7121, 0.0296], ["O", "2i", 0.2681, 0.7153, 0.4406], ["O", "2i", 0.2396, 0.0076, 0.7032], ["O", "2i", 0.2905, 0.5474, 0.2191], ["O", "2i", 0.3686, 0.5831, 0.8756], ["O", "2i", 0.381, 0.6272, 0.6325], ["O", "2i", 0.4115, 0.0191, 0.2044], ["O", "2i", 0.364, 0.0869, 0.9072], ["O", "2i", 0.4058, 0.3741, 0.5253], ["O", "2i", 0.4472, 0.1668, 0.4233], ["O", "2i", 0.5107, 0.803, 0.2637]], "relaxed_in": "r²SCAN+rVV10", "starting_structure": "a calculated one from the Alexandria database"}, "ground_state": {"method": "r²SCAN+rVV10", "program": "dft", "energy_above_hull_meV_per_atom": 0, "magnetic_order": "none"}, "notes_on_the_results": {"notes": ["Holes, whose edge lies at the zone-boundary point k = (0.5, 0, −0.5): 15.2 mₑ at 2° from [10−1], 43.2 normal to the ac plane and 160 at 29° from [101], with a harmonic mean of 31.5. Their density-of-states mass, with all bands and valleys, is 14.8 mₑ. At the edge's own wavevector, the next band lies 0.06 eV lower. Among the states within 0.1 eV of the edge, that vertical distance falls to zero.", "With spin–orbit coupling the conduction bottom is at a point near k = (−0.08, 0.08, 0.5), so the electrons' masses may differ from these.", "The remaining notes are on the crystal's structure and ground state.", "The crystal's relaxation moved far from the starting structure.", "The crystal's strongest bonds, judged by their lengths, formed layers before its relaxation, and now form a three-dimensional network.", "The ground state's band edges weren't searched for again with spin–orbit coupling, so its gap with that may be too wide."], "on_the_method": {"known_error": "We have no test on bands as narrow as its holes', whose masses depend strongly on the functional, and whose real carriers often hop as small polarons."}}, "run_times": {"this_property": ["r²SCAN+rVV10 single point with band energies, 7 runs (58 atoms, 16 k-points): from 17 s (bands at 1 k-point) to 2.4 min (bands at 270 k-points) on 16 vCPUs (AMD EPYC), summing to 9.7 min.", "BoltzTraP2, band interpolation and Boltzmann transport (58 atoms, 16 bands, 581 irreducible k-points): 22 s on 4 vCPUs (Intel Xeon).", "Together these used 2.6 vCPU-hours."]}}